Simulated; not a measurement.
{"formula": "MgTaCo2", "space_group": "Fm-3m", "property": "orbital make-up of the electronic states", "method": {"name": "r²SCAN, with Löwdin's projections of the states", "program": "our DFT code", "known_error": "In our tests on 61 crystals, our DFT code and VASP agreed within 0.05 eV on a centre and 1 point on a share nine times in ten, but another choice of orbitals often changes a share by 10 to 60% of itself, and typically moves a centre by 0.1 eV, or by 0.3 for an early metal's d and 0.7 for a metal's p."}, "notes": ["Our DFT code projects the states on free atoms' orbitals, made orthogonal by Löwdin's method, and our own script averages over energy, so counts and shares are approximate.", "A shell's centre is the mean energy of the middle 80% of its filled states, over all its element's atoms, and its marks are the means around their 10% and 90% points. Its count includes its share of the bonds, so a formally empty shell has one too.", "Energies are from the Fermi level, and states are counted down to −12 eV, or −17 for Ta 5d. A shell may have gaps between its marks, so its centre is a mean and needn't be a level. Weight in a distant band can pull a mark far out, and the centre too.", "Densities of states are of both spins, and are converged to about 5%, except beside narrow peaks and in dips. Those at the Fermi level are averaged over about 0.1 eV, so beside a steep edge they take in its tail.", "The rest of the states lies in shells that aren't named, such as most elements' outer s, or in no orbital, as between the atoms. Most metals' empty p shells aren't projected on, so their neighbours' counts and shares take in part of that weight.", "These states are calculated without spin–orbit coupling, which would split Ta 5d.", "The remaining notes are on the crystal's structure and ground state.", "r²SCAN puts the magnetic metals Cr, Fe and Co too low in energy beside many of their compounds, so one that has been made can seem unstable, most of all where that element is among its competing phases.", "r²SCAN can give a metal moments that are too large, or that the real one lacks, and can choose the wrong order."], "caution": "The crystal's structure or ground state is in some doubt; see the notes after the results.", "structure": {"cell": {"a": 6.036}, "sites": [["Mg", "4a", 0, 0, 0], ["Ta", "4b", 0.5, 0.5, 0.5], ["Co", "8c", 0.25, 0.25, 0.25]], "relaxed_in": "r²SCAN", "starting_structure": "a calculated one from the Alexandria database"}, "values": {"filled_shells": {"Ta 5d": {"electrons_per_atom": 4.3, "centre_eV": -2.81, "lower_mark_eV": -4.6, "upper_mark_eV": -1.1}, "Co 3d": {"electrons_per_atom": 7.9, "centre_eV": -2.46, "lower_mark_eV": -4.0, "upper_mark_eV": -1.3}}, "states_at_the_fermi_level_per_eV_per_atom": 0.28, "mean_states_per_eV_per_atom_in_ranges_from_the_fermi_level": {"−1.5 to 0 eV": 0.6, "−0.3 to 0 eV": 0.27, "0 to 0.3 eV": 0.42, "0 to 1.5 eV": 0.65}, "shares_at_the_fermi_level_percent": {"Co 3d": 41, "Ta 5d": 30, "the rest": 29}, "states_at_the_fermi_level_per_eV_per_atom_of_its_element": {"Ta 5d": 0.34, "Co 3d": 0.23}}, "ground_state": {"method": "r²SCAN", "program": "our DFT code", "energy_above_hull_meV_per_atom": 13, "magnetic_order": "antiferromagnetic"}, "notes_on_the_results": {"notes": ["Within 1.5 eV of the Fermi level the density of states, per eV and atom and averaged over about 0.1 eV, is highest (2.04) at the lower end of that range. Within 1.5 eV of the Fermi level it is lowest (0.27) at −0.15 eV.", "The remaining notes are on the crystal's structure and ground state.", "In its magnetic order, a distortion strains the crystal by up to 2.1%, which is averaged out in the structure that is given."]}, "run_times": {"this_property": ["Our DFT code, r²SCAN single point with density of states (8 atoms, 384 k-points, 2,475-point k-mesh for the density of states, spin-polarised): 18 s on 16 vCPUs (AMD EPYC)."]}}